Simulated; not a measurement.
{"formula": "AgInTiS3", "space_group": "Cmcm", "property": "effective masses", "method": {"name": "r²SCAN without spin–orbit coupling or phonons, as the bare bands' conductivity masses, averaged over each edge's carriers at 300 K", "program": "The DFT code and BoltzTraP2 26.3.1", "known_error": "Our tests don't cover masses that fail their checks, or that are from a gap under 0.1 eV."}, "notes": ["Carrier masses, by BoltzTraP2 on the DFT code's bands in r²SCAN without spin–orbit coupling, whose gap is 0.07 eV. They are averaged over the carriers in all of a band edge's valleys at 300 K, with one relaxation time. Below, k is in the reciprocal axes of the conventional cell. The figures in these notes are only a guide, and aren't given as values.", "The remaining notes are on the crystal's structure and ground state.", "r²SCAN puts Cu's and Ag's filled d levels too high, so such a compound's gap is typically 0.6 to 1.1 eV too narrow, and can close."], "caution": "Some of these results are doubtful; see the notes after them.", "structure": {"cell": {"a": 3.495, "b": 15.284, "c": 9.709}, "sites": [["Ag", "4c", 0, 0.3066, 0.25], ["In", "4c", 0, 0.6625, 0.25], ["Ti", "4a", 0, 0, 0], ["S", "4c", 0, 0.0356, 0.25], ["S", "8f", 0, 0.3915, 0.0318]], "relaxed_in": "r²SCAN", "starting_structure": "a calculated one from the Open Quantum Materials Database"}, "values": {"electron_mass_mₑ": null, "hole_mass_mₑ": null}, "ground_state": {"method": "r²SCAN", "program": "dft", "energy_above_hull_meV_per_atom": 97, "magnetic_order": "none"}, "notes_on_the_results": {"notes": ["Electrons, whose edge lies at the zone-boundary point k = (0.5, 0.5, 0): 0.69 mₑ along a, 0.72 along c and 25.7 along b, with a harmonic mean of 1.05. Their density-of-states mass, with all bands and valleys, is 2.45 mₑ. At the edge's own wavevector, the next band lies 0.25 eV higher. Among the states within 0.1 eV of the edge, that vertical distance falls to about 0.17 eV.", "Holes, whose edge lies at the zone-boundary point k = (0.5, 0.5, 0): 0.10 mₑ along a, 0.29 along c and 2.22 along b, with a harmonic mean of 0.22. Their density-of-states mass, with all bands and valleys, is 0.62 mₑ. At the edge's own wavevector, the next band lies 1.08 eV lower. Among the states within 0.1 eV of the edge, that vertical distance falls to about 0.82 eV.", "With a gap under 0.1 eV the masses are unsure, since a slight error in the levels could close it, or change a light mass greatly."]}, "run_times": {"this_property": ["r²SCAN single point with band energies (12 atoms, 80 k-points, bands at 54 k-points): 23 s on 4 vCPUs (AMD EPYC).", "r²SCAN single point with band energies, 5 runs (12 atoms, 80 k-points): from 11 s (bands at 257 k-points) to 19 s (bands at 320 k-points) on 16 vCPUs (AMD EPYC), summing to 73 s.", "BoltzTraP2, band interpolation and Boltzmann transport (12 atoms, 4 bands, 743 irreducible k-points): 25 s on 4 vCPUs (AMD EPYC).", "Together these used 23 vCPU-minutes."]}}